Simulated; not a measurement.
{"film": "amorphous In–Ga–Zn oxide (In:Ga:Zn = 3:1:1)", "defect": "one H in an oxygen vacancy", "method": "Plane-wave PAW DFT in VASP 6.6.1, with the potentials In_d, Ga_d_GW, Zn, O and H, at 450 eV, in a periodic amorphous cell of about 72 metal atoms, made self-consistent at the one k-point (¼, ¼, ¼). Each run begins with a rough one in PBEsol, which in a charged cell gives a BRMIX warning, as it starts from neutral atoms. Every run is a single point at a structure that r²SCAN relaxed in our DFT code, in a cell that a learned potential had quenched. A defect's structure is a minimum from a search about one site. It needn't be the lowest there, nor its charge the stable one. The cell has one defect for about 100 O, and a uniform background cancels any charge. Its O are matched to the perfect film's by the least movement, which also names any vacant site, and a distance from the defect is from the nearest of that site and its H. r²SCAN and LAK are meta-GGAs, and HSE06 is a screened hybrid. A shift is a core electron's binding energy, as XPS sees it, less its element's mean in the perfect cell. An initial-state shift has no hole, and is that of the depth of r²SCAN's 1s level, for the metals too. A shift with the hole comes from the cost in total energy of taking an electron from one atom's O 1s, In 3d, Ga 2p or Zn 2p shell and out of the cell, while the valence electrons relax, without spin, and the atoms and the other core electrons are held. That cost less the 1s level's depth is set against its mean over eight O, or two atoms of that metal, drawn at random from the perfect cell, and the difference is added to the initial-state shift. A defect's cell is aligned with the perfect one on the levels of the half of the atoms that lie furthest from the defect. The atoms described are any hydroxyl's O, the nearest metal to any H on metal and, where electrons are trapped, the nearby metal or pair of metals whose spheres gain most s electrons in r²SCAN. Beside an H, those must also match the metals that hold the electrons in our DFT code. If that leaves no O or no metal, the most changed one is added, which is that within 4 Å whose 1s level the defect moves most, up or down. In, Ga and Zn count as bonded to O within 2.65, 2.35 and 2.5 Å, and to H within 2.45, 2.2 and 2.25, and H to O within 1.3.", "film's_making": "The film is modelled by 8 cubic, periodic and stoichiometric cells of 168 atoms, with no surface and no hydrogen of their own. A learned potential cooled each from a melt, at 10 K/ps from 1,900 to 700 K, at no pressure. r²SCAN relaxed the cells to zero pressure, though a cube keeps a shear stress of about 1 GPa, and aged them: it put a vacancy (neutral, and +2) or a proton at each O, or a hydride beside each metal atom, relaxed, undid that and relaxed again, and kept any form that was over 0.04 eV lower with no O–O or metal–metal bond. A wider search can still find lower ones. A sputtered or ALD film isn't made so, and its structure may differ.", "known_errors": "An initial-state shift can have the wrong sign beside a defect: in our first 450 or so defects, r²SCAN's hole added 0.4 to 1.0 eV at a hydroxyl, and took 0.3 to 1.0 eV from a metal with trapped electrons, 0.2 ± 0.1 from a hydride's metal and 0.1 ± 0.2 from an O beside a vacancy. Beside a charged defect that was alone, with no free carriers, the shifts would be roughly 0.2 eV higher for each positive charge and lower for each negative one, which can be 100% of them, and that isn't added. The few drawn atoms leave the zero of the shifts with a hole unsure by about 0.04 eV, or 8% of a shift of 0.5 eV. In five defects' cells, a cutoff of 600 eV or four k-points moved r²SCAN's shifts by at most 0.01 eV, or 2% of their mean size. Between gases, such shifts were within about 5% of those of PySCF with all electrons, though each metal had only two or three gases. No larger cell was tried, and no second code has repeated a film.", "lab_check": "Against hydroxyls' measured O 1s shifts in eight crystalline hydroxides and oxyhydroxides, r²SCAN's were 14% (0.16 eV) off on average, mostly too small, which passes our bar of 25%. LAK's and HSE06's were 12% off. In amorphous InGaZnO₄, ZnGa₂O₄ and ZnAl₂O₄, seven separations of O 1s from a metal's line, less the same in that metal's own oxide, were 92% (0.23 eV) off in r²SCAN, which misses that bar, though the sources themselves scatter by 0.1 to 0.3 eV. The shifts of metal–metal bonds in GaSe and InSe had the right sign and were 33% too small, but are too few for a test. No shift at a vacancy or a hydride was checked.", "series": "XPS shifts: single H atoms in oxygen vacancies in amorphous In–Ga–Zn oxide (In:Ga:Zn = 3:1:1)", "cell": {"name": "cell 8, site 108", "atoms_with_no_defect": "In42 Ga14 Zn14 O98", "side_Å": 12.97, "film's_density_g/cm³": 6.27}, "charge": "−1", "hydrogen_is": "H on metal", "metals_about_the_vacant_site_in_the_perfect_film": "In2Zn2", "atoms_within_4_Å_of_the_defect_or_described_below,_by_their_numbers_in_this_cell,_xyz_in_Å": "the vacant site: -0.40 0.05 -0.37; H 167: 0.00 0.00 0.00; Zn 65: 0.93 1.10 -0.69; In 38: -1.58 -1.40 0.80; Zn 66: -1.98 1.01 -1.68; O 134: -2.74 -0.09 -0.34; O 129: -0.34 2.26 -1.79; In 22: -0.70 -2.06 -1.93; O 72: 0.14 -2.57 0.76; O 154: -0.96 -0.15 -3.13; O 108: -0.43 2.24 1.94; O 114: 1.52 -0.08 2.65; O 104: 2.10 2.21 0.42; O 117: 2.04 0.85 -2.32; O 81: 3.07 -1.20 0.56; Zn 56: -0.06 0.93 3.23; In 20: 3.18 0.69 1.33; In 9: 1.70 -2.24 2.12; O 149: 1.29 -2.77 -1.88; In 29: 0.24 1.62 -3.73; O 85: -1.87 -1.78 2.82; O 98: -3.07 1.15 2.28", "about_this_form": ["A wider search in r²SCAN has since found a lower form at this site and charge.", "In r²SCAN this form's highest filled level lies over the conduction edge or within 0.3 eV of it, so in a larger cell the band may take its electrons.", "Its H is bonded as at charge +1, and metals nearby trap the two further electrons. Except in Ga-rich films with no In, such forms nearly always lie over their site's form at +1 in HSE06, even with the Fermi level at the conduction edge."], "atoms": [{"line": "O 1s of atom 81", "is": "the most changed O within 4 Å", "neighbours_(and_how_many_O_each_metal_has)": "Ga at 1.80 Å (4 O), In at 2.04 Å (5 O), In at 2.32 Å (6 O)", "from_the_defect_Å": 3.34, "in_the_perfect_film": "Ga at 1.86 Å (4 O), In at 2.10 Å (5 O), In at 2.21 Å (5 O), In at 2.54 Å (6 O)", "moved_from_there_Å": 0.24, "initial-state_shift_in_r²SCAN_eV": -0.32, "of_which_the_change_from_the_perfect_film_eV": -0.84, "shift_with_the_hole_eV": {"r²SCAN": -0.15, "LAK": -0.13, "HSE06": -0.14}}, {"line": "Zn 2p of atom 65", "is": "the nearest metal to an H on metal", "neighbours": "O at 1.96, 1.99 and 2.04 Å; H at 1.60 Å; nearest metal In at 3.06 Å", "from_the_defect_Å": 1.6, "in_the_perfect_film": "O at 1.91, 1.93, 1.95 and 2.09 Å; nearest metal In at 2.81 Å", "moved_from_there_Å": 0.94, "initial-state_shift_in_r²SCAN_eV": 0.17, "of_which_the_change_from_the_perfect_film_eV": -0.06, "shift_with_the_hole_eV": {"r²SCAN": -0.24, "LAK": -0.3, "HSE06": -0.34}}, {"line": "In 3d of atom 22", "is": "a metal with a share of the trapped electrons", "neighbours": "O at 2.11, 2.27 and 2.28 Å; nearest metal In at 2.94 Å", "from_the_defect_Å": 2.64, "in_the_perfect_film": "O at 2.03, 2.09, 2.09, 2.21 and 2.35 Å; nearest metal Zn at 3.01 Å", "moved_from_there_Å": 2.39, "s_electrons_gained_in_r²SCAN": 0.26, "initial-state_shift_in_r²SCAN_eV": 0.51, "of_which_the_change_from_the_perfect_film_eV": 0.36, "shift_with_the_hole_eV": {"r²SCAN": -0.49, "LAK": -0.52, "HSE06": -0.64}}], "other_atoms_within_4_Å": {"columns": "the atom (and its neighbours), its distance from the defect in Å, its initial-state shift in r²SCAN, and the change in that from the perfect film, in eV", "rows": ["In 38 (4 O and 1 H, was 5 O) 2.20 0.19 0.03", "Zn 66 (4 O) 2.27 0.35 0.03", "O 134 (In2Zn) 2.35 0.04 0.12", "O 129 (In2Zn2, was In2Zn) 2.63 0.01 0.20", "O 72 (In3, was In4) 2.68 -0.62 -0.73", "O 154 (In2GaZn, was InGaZn) 2.83 0.60 0.60", "O 108 (In2Zn, was In2Zn2) 3.00 -0.55 -0.79", "O 114 (In2GaZn) 3.06 0.28 -0.20", "O 104 (In2Zn2) 3.08 -0.28 -0.18", "O 117 (InZn3, was InZn2) 3.20 -0.16 0.02", "Zn 56 (3 O) 3.36 0.32 -0.50", "In 20 (5 O) 3.51 0.02 -0.29", "In 9 (6 O) 3.52 -0.31 -0.39", "O 149 (In3) 3.58 -0.26 -0.19", "In 29 (6 O, was 5 O) 3.77 0.07 0.10", "O 85 (In3) 3.83 -0.32 -0.14", "O 98 (In3) 3.91 -0.33 -0.31"]}, "initial-state_shifts_in_r²SCAN_of_the_cell's_97_O": {"mean_change_from_the_perfect_film_of_the_12_within_4_Å_eV": -0.2, "greatest_eV": {"here": 1.14, "at_the_same_sites_in_the_perfect_film": 0.95}, "number_over_+0.8_eV": {"here": 2, "at_the_same_sites_in_the_perfect_film": 2}}, "rough_addition_to_the_shifts_beside_the_defect_if_it_were_alone,_with_no_background_or_free_carriers,_as_a_point_charge_in_the_film's_calculated_static_permittivity_eV": -0.19, "mean_seconds_for_one_hole_on_16_vCPUs,_with_the_last_two_starting_from_r²SCAN's_orbitals": {"the start in PBEsol": 187, "r²SCAN": 308, "LAK": 433, "HSE06": 2267}, "run_times": ["r²SCAN ground state, with core levels and field gradients, in VASP, 2 runs (168 atoms): 690 to 850 s each on 16 vCPUs (AMD EPYC).", "single points with a core hole in r²SCAN, then LAK, then HSE06, in VASP, 3 runs (168 atoms): 2,625 to 4,139 s each on 16 vCPUs (AMD EPYC).", "LAK ground state, with core levels and field gradients, in VASP (168 atoms): 828 s on 16 vCPUs (AMD EPYC).", "HSE06 ground state, with core levels and field gradients, in VASP (168 atoms): 3,240 s on 16 vCPUs (AMD EPYC)."]}